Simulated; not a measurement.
{"formula": "Y2Sc2BiSb", "space_group": "I4mm", "property": "optical response and colour of a metal", "method": {"name": "r²SCAN+rVV10", "program": "dft", "known_error": "In our tests on 21 metals, its reflectance near 633 nm missed the measured one by 4 percentage points in the median, but by 19 to 28 in copper, TiN and AuAl₂, and in an earlier test by 38 in VN."}, "notes": ["The spectrum is that of independent particles, without local fields or spin–orbit coupling. The free electrons' damping isn't calculated, but taken as 0.1 eV. The transitions between bands are smeared by 0.1 eV, and their lifetimes, which would smooth peaks and dips, are left out.", "A reflectance is a flat surface's at normal incidence, and the colour is that of its mirror reflection in daylight. They and ε are means over polarisations. The film is free-standing and has that mean ε, and the sunlight is AM1.5G. The sphere is far smaller than the wavelength, and a value for a range is a mean over photon energy. The dip is the lowest clear local minimum from 390 to 750 nm, and its place is only rough.", "These are the figures of the magnetic order that is given, and can change much with that order. The plasma energy and colour can be far off if the moments are false.", "The lowest plasmon is taken as the first energy at which ε₁ rises through zero with an ε₂ under 2, or under 5 if that zero is sharp. The strongest peak of energy loss can lie far higher. Over 8 eV ε₁ often grazes zero, so the plasmon can be many eV wide, and another zero could have counted. Its energy hasn't been tested against measurement.", "The remaining notes are on the crystal's structure and ground state.", "r²SCAN+rVV10 can give a metal moments that are too large, or that the real one lacks, and can choose the wrong order."], "structure": {"cell": {"a": 4.365, "c": 16.538}, "sites": [["Y", "2a", 0, 0, 0], ["Y", "2a", 0, 0, 0.3532], ["Sc", "4b", 0, 0.5, 0.1725], ["Bi", "2a", 0, 0, 0.8064], ["Sb", "2a", 0, 0, 0.5435]], "relaxed_in": "r²SCAN+rVV10", "starting_structure": "a calculated one from the Open Quantum Materials Database"}, "values": {"unscreened_plasma_energy_of_free_electrons_eV": 2.75, "least_unscreened_plasma_energy_over_polarisations_eV": 2.07, "polarisation_of_plasmon_and_onset": "across c", "lowest_plasmon_eV": 14.46, "interband_onset_eV": null, "reflectance_percent": {"450 nm": 40, "550 nm": 32, "633 nm": 32, "650 nm": 34}, "permittivity_at_633_nm": {"ε1": 4.3, "ε2": 8.0}, "dip_in_reflectance": {"wavelength_nm": 600, "reflectance_percent": 31}, "interband_ε2": {"0.5 eV": 17, "0.75 eV": 13, "1 eV": 20, "1.25 eV": 17, "1.5 eV": 12, "2 eV": 7.7, "3 eV": 13, "5 eV": 9.7}, "colour_CIELAB": {"L*": 64, "a*": 3, "b*": -9, "C*": 9}, "sunlight_absorbed_by_an_opaque_piece_percent": 58, "daylight_through_a_10_nm_film_percent": 46, "width_of_hyperbolic_range_eV": 0.0, "absorption_of_a_small_sphere_in_water_um2_per_um3": {"400 to 700 nm": 12, "700 to 1350 nm": 8.2}, "mean_interband_ε2_from_800_to_2500_nm": 16}, "ground_state": {"method": "r²SCAN+rVV10", "program": "dft", "energy_above_hull_meV_per_atom": 22, "magnetic_order": "ferromagnetic"}, "notes_on_the_results": {"notes": ["The free electrons' plasma energy is 2.75 eV (3.0 across c and 2.1 along c). The plasmon is given for light polarised across c, where the crystal conducts best. That polarisation's ε₁ first rises through zero at 0.76 eV, but with an ε₂ of 15 that is too damped to count as a plasmon. The lowest zero that is sharp, or has little loss, is the plasmon at 14.46 eV.", "Up to 8 eV, the mean ε₂ of the transitions between bands has local peaks of 20 at 1.1 eV and 13 at 3.0 eV. For light polarised across c, the ε₂ of the transitions between bands is already over 1 at 0.3 eV, the lowest energy that is looked at, so no onset is given. A clear window, in which it stays under 1 just above the plasmon, is looked for only where the plasmon lies under 5 eV.", "Between 0.5 and 5 eV, a small sphere of it in water absorbs with its most prominent peak at 1.88 eV, where its cross-section for each volume is 14 μm² per μm³ and ε is 2.2 + 9.2i for the polarisation that absorbs most. By 5 eV that cross-section has risen further, to 48. The sphere's plasmon needs ε₁ near −3.5 and a small ε₂.", "From 4.93 eV to 5.69 eV, ε₁ is negative for one polarisation and positive for another, and that is the widest of several such stretches. But to count as hyperbolic it has to be larger in size than ε₂ in both, and no such range is 0.05 eV wide. Within that stretch it comes nearest at 5.20 eV, where ε is −1.1 + 9.7i across c and 1.1 + 9.2i along c."]}, "run_times": {"this_property": ["r²SCAN+rVV10 single point with independent-particle optics (6 atoms, 512 k-points, 104 bands, k·p interpolation between the k-points, spin-polarised): 2.4 min on 4 vCPUs (AMD EPYC)."]}}